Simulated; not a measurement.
{"formula": "Sc6MgZn5", "space_group": "Immm", "property": "Bader charges", "method": {"name": "r²SCAN, with Bader's analysis of the density", "program": "our DFT code", "known_error": "In our tests on over 100 crystals, our DFT code's and VASP's mean charges of an element differed by 0.01 e in the median, and by about 0.3 e at most, in perchlorates, where our DFT code's match a calculation with all the electrons."}, "notes": ["Sites are numbered by element in the order of the structure's list, and are given only where an element's atoms differ by 0.05 e or more.", "A Bader charge is not an oxidation state: in a salt it's usually smaller, and in an alloy it also counts how the atoms share the space.", "Our own script averages the atoms' charges, and gives any maximum of the density on a bond between two like atoms of a non-metal or metalloid to those atoms.", "Electrons between the atoms, as in an electride, count as an atom's unless the density has a maximum there."], "structure": {"cell": {"a": 4.761, "b": 6.742, "c": 14.308}, "sites": [["Sc", "4g", 0, 0.263, 0], ["Sc", "8l", 0, 0.244, 0.3283], ["Mg", "2b", 0, 0.5, 0.5], ["Zn", "2c", 0.5, 0.5, 0], ["Zn", "4i", 0, 0, 0.1566], ["Zn", "4j", 0.5, 0, 0.3343]], "relaxed_in": "r²SCAN", "starting_structure": "a calculated one from the Alexandria database"}, "values": {"mean_charges_e": {"Sc": 1.38, "Mg": 1.0, "Zn": -1.86}, "charges_of_unlike_sites_e": {"Sc1": 1.35, "Sc2": 1.4, "Zn1": -2.03, "Zn2": -2.11, "Zn3": -1.53}, "mean_basin_volumes_Å3": {"Sc": 13.0, "Mg": 10.0, "Zn": 28.3}}, "ground_state": {"method": "r²SCAN", "program": "our DFT code", "energy_above_hull_meV_per_atom": 12, "magnetic_order": "none"}, "run_times": {"this_property": ["Our DFT code, r²SCAN single point with Bader charges (12 atoms, 432 k-points): 15 s on 16 vCPUs (AMD EPYC)."]}}